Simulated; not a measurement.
{"formula": "CaTaO2N", "space_group": "P2_1/c", "property": "orbital make-up of the electronic states", "method": {"name": "r²SCAN, with Löwdin's projections of the states", "program": "our DFT code", "known_error": "In our tests on 61 crystals, our DFT code and VASP agreed within 0.05 eV on a centre and 1 point on a share nine times in ten, but another choice of orbitals often changes a share by 10 to 60% of itself, and typically moves a centre by 0.1 eV, or by 0.3 for an early metal's d and 0.7 for a metal's p."}, "notes": ["Our DFT code projects the states on free atoms' orbitals, made orthogonal by Löwdin's method, and our own script averages over energy, so counts and shares are approximate.", "A shell's centre is the mean energy of the middle 80% of its filled states, over all its element's atoms, and its marks are the means around their 10% and 90% points. Its count includes its share of the bonds, so a formally empty shell has one too.", "What a shell has below the lowest energy that is counted, as in the 2s bands of N, O and F, is left out, so its count can be short.", "Energies are from the valence-band top, and states are counted down to −12 eV. A shell may have gaps between its marks, so its centre is a mean and needn't be a level. Weight in a distant band can pull a mark far out, and the centre too.", "The shares of the highest filled and the lowest empty state are means over any states that are degenerate with them. Those within 0.3 eV can differ, since a flatter band nearby can outweigh that state.", "The rest of the states lies in shells that aren't named, such as most elements' outer s, or in no orbital, as between the atoms. Most metals' empty p shells aren't projected on, so their neighbours' counts and shares take in part of that weight.", "The empty d shell of Ca is projected on for the shares, and not for the counts.", "The d shell of Ca is wide enough to take in part of the neighbours' states, so its weight in the filled states can be too high.", "These states are calculated without spin–orbit coupling, which would split Ta 5d.", "The remaining notes are on the crystal's structure and ground state.", "The gap in r²SCAN is typically 20 to 30% too narrow, by our tests."], "caution": "The crystal's structure or ground state is in some doubt; see the notes after the results.", "values": {"filled_shells": {"Ta 5d": {"electrons_per_atom": 2.5, "centre_eV": -4.42, "lower_mark_eV": -6.4, "upper_mark_eV": -1.4}, "O 2p": {"electrons_per_atom": 5.0, "centre_eV": -4.22, "lower_mark_eV": -6.2, "upper_mark_eV": -2.1}, "N 2p": {"electrons_per_atom": 4.4, "centre_eV": -1.78, "lower_mark_eV": -4.6, "upper_mark_eV": -0.6}}, "shares_within_0.3_eV_of_the_valence_band_top_percent": {"N 2p": 82, "O 2p": 9, "Ta 5d": 3, "Ca 3d": 2, "the rest": 4}, "shares_within_0.3_eV_of_the_conduction_band_bottom_percent": {"Ta 5d": 90, "Ca 3d": 4, "O 2p": 3, "N 2p": 3, "the rest": 1}, "shares_of_the_highest_filled_state_percent": {"N 2p": 84, "O 2p": 10, "Ca 3d": 1, "the rest": 4}, "shares_of_the_lowest_empty_state_percent": {"Ta 5d": 93, "Ca 3d": 6}}, "structure": {"cell": {"a": 5.529, "b": 5.638, "c": 9.563, "beta": 125.09}, "sites": [["Ca", "4e", 0.2336, 0.0406, 0.7465], ["Ta", "2a", 0, 0, 0], ["Ta", "2d", 0.5, 0, 0.5], ["O", "4e", 0.236, 0.7146, 0.4501], ["O", "4e", 0.34, 0.0224, 0.2503], ["N", "4e", 0.1708, 0.2159, 0.4559]], "relaxed_in": "r²SCAN", "starting_structure": "a calculated one from the Alexandria database"}, "ground_state": {"method": "r²SCAN", "program": "our DFT code", "energy_above_hull_meV_per_atom": 51, "magnetic_order": "none"}, "notes_on_the_results": {"notes": ["The remaining notes are on the crystal's structure and ground state.", "Another structure of this formula, one from the Materials Project in space group Pmc2_1, lies 50 meV per atom below the crystal."]}, "run_times": {"this_property": ["Our DFT code, r²SCAN single point with density of states, 2 runs (20 atoms, 100 k-points, 700-point k-mesh for the density of states): 33 to 52 s each on 16 vCPUs.", "Of these, the runs added for the analysis of the shells (methods run: r²SCAN) used 14 vCPU-minutes.", "Of these, the runs added for the analysis of the band edges (methods run: r²SCAN) used 8.8 vCPU-minutes.", "A calculation may also rest on runs that weren't added for it."]}}